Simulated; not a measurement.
{"formula": "Ga8As7P", "space_group": "F-43m", "property": "large polarons", "method": {"name": "r²SCAN, by Fröhlich's model and Feynman's solution of it, from the band masses, the Born charges and the vibrations at Γ", "program": "dft", "known_error": "In our tests on six simple semiconductors and halides, the electrons' coupling lay within 20% of the value that follows from measurements in five (listed by Devreese, arXiv:cond-mat/0004497) and was half of it in CuCl (whose measured phonon we took from memory), and holes, edges of d or f bands and compounds of Pb, Bi or Po weren't tested."}, "notes": ["Spin–orbit coupling is left out. Where the edge is made of the p, d or f levels of As, it can change a mass severalfold, and the other values change with the mass.", "Masses are in electron masses, at the polar phonons' energy from each band edge, and α is the Fröhlich coupling. The model leaves out short-range forces, which can trap a carrier whatever its α.", "The remaining notes are on the crystal's structure and ground state.", "The gap in r²SCAN is typically 20 to 30% too narrow, by our tests."], "caution": "Some of these results are doubtful; see the notes after them.", "structure": {"cell": {"a": 11.278}, "sites": [["Ga", "16e", 0.1251, 0.1251, 0.1251], ["Ga", "16e", 0.6227, 0.6227, 0.6227], ["As", "4a", 0, 0, 0], ["As", "24g", -0.0001, 0.25, 0.25], ["P", "4b", 0.5, 0.5, 0.5]], "relaxed_in": "r²SCAN", "starting_structure": "an ordered model of a disordered alloy, made by putting other elements into a structure from the Materials Project or the Crystallography Open Database and relaxing it with the learned potential PET-OMat"}, "values": {"electron_frohlich_coupling": 0.064, "electron_polaron_binding_meV": 2.4, "electron_polaron_mass_m_e": 0.065, "hole_frohlich_coupling": 0.155, "hole_polaron_binding_meV": 5.8, "hole_polaron_mass_m_e": 0.4, "mean_longitudinal_polar_phonon_meV": 37}, "ground_state": {"method": "r²SCAN", "program": "dft", "energy_above_hull_meV_per_atom": 3, "magnetic_order": "none"}, "notes_on_the_results": {"notes": ["ε∞ is 11.26 and ε₀ is 13.2, and 1/ε∞ − 1/ε₀, as a mean over directions, is 0.0133. The longitudinal polar modes that screen most lie between 35 and 43 meV.", "Electrons: the conductivity mass is 0.064, and α uses ⟨√m⟩² = 0.064. Summed over the polar modes, α is 0.06, and with a mean phonon of 37 meV the length √(ħ/2mω) is 39.9 Å. The polaron is bound by 2.4 meV, and its mass is 0.065.", "Holes: the conductivity mass is 0.39, and α uses ⟨√m⟩² = 0.37, over 3 bands. Summed over the polar modes, α is 0.16, and with a mean phonon of 37 meV the length √(ħ/2mω) is 16.5 Å. The polaron is bound by 5.8 meV, and its mass is 0.40. With the band's anisotropy, the coupling is taken to add to the polaron's mass as α = 0.17 would in a round band. By direction and band, the masses run from about 0.050 to 1.8 or more, so one mass stands for them only roughly.", "With so narrow a calculated gap, ε∞ and a light band's mass can be far off, and the polarons' values with them."]}, "run_times": {"this_property": ["r²SCAN DFPT Γ-point phonons, permittivity and Born charges with their ground state (16 atoms, 4×4×4 k-mesh, 7×7×7 k-mesh for the density and further k-points of its own for the field's response): 97 s on 16 vCPUs (AMD EPYC).", "r²SCAN single point with band energies (16 atoms, 3×3×3 k-mesh, bands at 49 k-points): 10 s on 16 vCPUs (AMD EPYC).", "Together these used 29 vCPU-minutes."]}}